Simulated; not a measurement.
{"formula": "SrHfS3", "space_group": "Pnma", "property": "point defect", "of": {"defect": "interstitial Hf"}, "method": {"name": "DD-RSH-CAM supercell at one k-point, with the atoms held where r²SCAN left them after a search in PBEsol, and corrected for its size", "program": "VASP 6.6.1, with our DFT code for the band gap and the permittivities, our DFT code for the search for higher spins, and pydefect 0.10.1 for the correction", "known_error": "This sort of defect wasn't checked systematically, but donors' levels deeper than 0.1 eV were 0.4 eV from measured ones on average, and anion vacancies' 0.2 eV."}, "notes": ["Charges from +4 to 0 were calculated, in a supercell of 60 atoms whose images lie 9.8 Å apart. There, at one mean-value k-point, away from Γ, VASP relaxed twelve defect structures with PBEsol, and then, with r²SCAN, the best at each charge that the defect held. A relaxation stops, often at its first step in the second functional, once it is predicted to gain under 4 meV more in the first or 8 meV in the second, and that gain is counted. One that runs out of steps may have up to 50 meV left. The size correction (after Kumagai and Oba) uses a static permittivity of 36 to 40 by axis.", "VASP then ran DD-RSH-CAM on six of the defect's structures and on the perfect cell, with the atoms held. Those are the states that were stable in r²SCAN or might become so, with any other spin that lay lowest in PBEsol but that neither of the two could hold, and the hybrid hasn't tested any other charge. The valence-band top is the perfect cell's highest level, moved by r²SCAN's step from its k-point to the true top, and the gap of 2.6 eV is DD-RSH-CAM's by our DFT code. These values leave out spin–orbit coupling, which narrows the ground state's gap by 0.11 eV. DD-RSH-CAM's share of exact exchange falls from 100% at short range to 14% at long range, which is the inverse of the crystal's electronic permittivity, and is half way between at 0.4 Å. Where a band edge is made of d levels whose shell isn't full, DD-RSH-CAM's gap can be far too wide: by 1 to 3 eV in the monoxides from MnO to NiO (Liu et al., 2020, J. Phys.: Condens. Matter 32, 015502). In our tests it is 0.7 eV too wide in TiO₂, whose shell is empty, and in LiCoO₂, whose cobalt has no moment, it is 6.5 eV where HSE06 gives 4.2.", "Where Hf has a partly filled d or f shell, its levels are less sure, since its structures and spins come from semilocal functionals, and a hybrid too can misplace such a shell.", "The remaining notes are on the crystal's structure and ground state.", "The gap in r²SCAN is typically 20 to 30% too narrow, by our tests.", "With spin–orbit coupling a gap in r²SCAN is usually too narrow, so it needn't be nearer the real one than the gap without."], "caution": "Some of these results are doubtful; see the notes after them.", "structure": {"cell": {"a": 7.088, "b": 9.746, "c": 6.741}, "sites": [["Sr", "4c", 0.0768, 0.25, 0.4768], ["Hf", "4a", 0, 0, 0], ["S", "4c", 0.4823, 0.25, 0.5941], ["S", "8d", 0.1981, 0.548, 0.694]], "relaxed_in": "r²SCAN", "starting_structure": "a calculated one from the Materials Project"}, "values": {"host_band_gap_eV": 2.59, "stable_charges": [4, 3, 2, 1, 0], "further_charges_may_be_stable": true, "transition_levels": [{"charges": "+4/+3", "above_valence_band_eV": 1.99, "below_conduction_band_eV": 0.6}, {"charges": "+3/+2", "above_valence_band_eV": 2.2, "below_conduction_band_eV": 0.38}, {"charges": "+2/+1", "above_valence_band_eV": 2.41, "below_conduction_band_eV": 0.18}, {"charges": "+1/0", "above_valence_band_eV": null, "below_conduction_band_eV": null}]}, "ground_state": {"method": "r²SCAN", "program": "our DFT code", "energy_above_hull_meV_per_atom": 7, "magnetic_order": "none"}, "notes_on_the_results": {"notes": ["As the Fermi level rises through the gap, the defect's charge goes from +4 to +3, then +2, then +1, then 0. (+4/+3) lies 1.99 eV above the valence-band top and 0.60 eV below the conduction-band bottom. (+3/+2) lies 2.20 eV above the valence-band top and 0.38 eV below the conduction-band bottom. (+2/+1) lies 2.41 eV above the valence-band top and 0.18 eV below the conduction-band bottom. (+1/0) isn't settled: at a charge of 0, a further electron may well be held like the one before it, but this method can't show by how much. It isn't known whether the defect can turn negative.", "Counting from the valence-band top, the study from r²SCAN's energies, in HSE06's gap of 2.3 eV, has (+4/+3) at 1.77 eV; (+3/+2) unsettled at 2.12 eV; (+2/+1) at 2.26 eV; (+1/0) not settled. That puts (+4/+3) 0.55 eV and (+2/+1) 0.06 eV below HSE06's conduction-band bottom. That study's energy at a charge of +3 isn't plain r²SCAN's, whose self-interaction tends to spread a carrier. The trapped electron's energy is taken from its orbital, as calculated in the same structure without that carrier.", "At a charge of +4, it has 6 S at 2.33 to 2.77 Å, and one Sr atom has moved 0.7 Å away from it. At a charge of +3, with one unpaired electron and 78% of the atoms' spin on two Hf, it has 6 S at 2.36 to 2.86 Å. At a charge of +2, with two unpaired electrons and 77% of the atoms' spin on three Hf, it has 6 S at 2.39 to 2.86 Å, and one Sr atom has moved 0.7 Å away from it. At a charge of +1, with one unpaired electron and 69% of the atoms' spin on two Hf, it has 5 S at 2.41 to 2.80 Å, and one Sr atom has moved 0.7 Å away from it.", "Where a closed shell's last filled and first empty orbitals lay close in energy and were at least partly localised, our DFT code relaxed it in r²SCAN both without spin and as a triplet. For the charge of 0, where they lay 0.17 eV apart, the triplet puts an electron into the conduction band, and so isn't counted as a state of the defect; its total energy is no higher or lower than the closed shell's. With the true, wider gap the defect might hold such a triplet, so the spin at 0 is unsure in r²SCAN. Our DFT code then ran DD-RSH-CAM on both spins, each held at its own structure in r²SCAN. In DD-RSH-CAM the triplet at 0 puts a carrier into a band. At the closed shell's structure instead, the triplet puts a carrier into a band. No state with opposed spins and no net moment was sought.", "With self-interaction taken out, the study in r²SCAN traps an electron 0.55 eV from the conduction-band bottom, at a charge of +3. Methods can differ by half an eV or more on such a carrier, even on one structure.", "These further numbers aren't settled. By DD-RSH-CAM's own states, at +4, +3, +2, +1 and 0, (+1/0) lies 0.10 eV inside the conduction band. The energy of so spread an electron depends on the cell. At its one k-point, the perfect crystal's lowest empty level lies 0.39 eV above the conduction-band bottom, and the electron gains up to 0.22 eV by exchange with itself.", "Each charge's spin was chosen at a k-point that splits degenerate levels, and in PBEsol unless another came close there or a triplet was run as above, so a higher one may be the true one. Only its likeliest places were calculated, so a lower one may have been missed. Only the nearest neighbours are listed, so longer bonds may be left out.", "In r²SCAN another spin lay about as low at a charge of +2. The hybrid may not have been run with that spin, so such a charge may be more stable than it seems here.", "The charges +3 and +2 are stable by 0.11 eV at most, which is within this method's error, so they may not all be stable.", "The remaining notes are on the crystal's structure and ground state.", "The crystal lies 7 meV per atom above another structure of this formula, one from OQMD in space group Pnma too but with its atoms arranged differently."]}, "run_times": {"this_property": ["Our DFT code, r²SCAN DFPT permittivity and Born charges with their ground state (20 atoms, 36 k-points, further k-points of its own for the field's response): 2.1 min on 16 vCPUs (AMD EPYC).", "Our DFT code, RPA@r²SCAN dielectric matrix at one q-point with its ground state (20 atoms, 2 k-points, 1,942 empty bands, 150 eV screening cutoff): 1.7 min on 16 vCPUs (Intel Xeon).", "Our DFT code, DD-RSH-CAM single point (20 atoms, 24 k-points): 2.7 min on 16 vCPUs (AMD EPYC).", "Our DFT code, DD-RSH-CAM's screened stand-in single point with band energies (20 atoms, 24 k-points, bands at 5 k-points): 4.5 min on 16 vCPUs (AMD EPYC).", "Our DFT code, r²SCAN single point (20 atoms, 24 k-points): 33 s on 4 vCPUs (AMD EPYC).", "Our DFT code, HSE06 single point with band energies (20 atoms, 24 k-points, bands at 5 k-points): 4.3 min on 16 vCPUs (AMD EPYC).", "Our DFT code, r²SCAN single point with band energies (20 atoms, 54 k-points, bands at 4 k-points): 37 s on 4 vCPUs (AMD EPYC).", "Our DFT code, r²SCAN DFPT Γ-point phonons, permittivity and Born charges with their ground state (20 atoms, 36 k-points, further k-points of its own for the field's response): 3.1 min on 16 vCPUs (AMD EPYC).", "pydefect, finite-size charge corrections, 26 runs: 2 to 4 s each on 4 vCPUs (AMD EPYC), summing to 64 s.", "Our DFT code, r²SCAN relaxation of a supercell's atoms, to compare its spins, 2 runs (61 atoms, 1 k-point, 3 steps): 59 s and 2.1 min (spin-polarised) on 4 vCPUs (Intel Xeon).", "Our DFT code, DD-RSH-CAM single point of a supercell, to compare its spins, 3 runs (61 atoms, 1 k-point): from 4.7 min to 14 min (both of those: spin-polarised) on 4 vCPUs (Intel Xeon), summing to 26 min.", "Its runs, timed or not, include those on the perfect crystal, and the semilocal search for the defect's structures."]}}